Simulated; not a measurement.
{"formula": "ScCu2Zn", "space_group": "P6_3/mmc", "property": "relaxed structure and formation energy", "method": {"name": "r²SCAN", "program": "dft", "known_error": "On alloys and other crystals with few anions or none in our tests, it missed measured formation enthalpies by 0.05 eV per atom and volumes by 1.5% on average. Its competing phases and elements may have used any of our builds. Put on one zero, their energies agreed within 0.13 meV per atom in nine of ten, but about one magnetic run in fifty ended in another state."}, "notes": ["A learned potential took the relaxation's first steps, and DFT finished it. No distortion of lower symmetry was looked for, except any that an order of spins or orbitals brings, so the crystal may be unstable against one.", "The hull is built from a list of measured and predicted phases of these elements, in the same method. Most of those were relaxed by a learned potential and then loosely by DFT, which in a few left the potential's cell as it was.", "In our tests the cohesive energies of 22 transition metals missed by 0.4 eV per atom on average, and a compound carries its elements' errors in proportion.", "The states at the Fermi level are averaged over about 0.1 eV.", "The formation energy is relative to hcp Sc (ferromagnetic in r²SCAN, unlike the real metal; the moments lower that metal by about 40 meV per Sc atom), fcc Cu and hcp Zn."], "structure": {"cell": {"a": 4.171, "c": 7.995}, "sites": [["Sc", "2c", "1/3", "2/3", 0.25], ["Cu", "4f", "1/3", "2/3", 0.5851], ["Zn", "2a", 0, 0, 0]], "relaxed_in": "r²SCAN", "before_relaxation": {"source": "a calculated one from the Open Quantum Materials Database", "space_group": "P6_3/mmc", "cell": {"a": 4.216, "c": 7.979}, "sites": [["Sc", "2c", "1/3", "2/3", 0.25], ["Cu", "4f", "1/3", "2/3", 0.5864], ["Zn", "2a", 0, 0, 0]]}}, "values": {"formation_energy_eV_per_atom": -0.279, "energy_above_hull_meV_per_atom": 6, "cohesive_energy_eV_per_atom": 3.6, "band_gap_eV": 0.0, "states_at_fermi_level_per_eV_per_atom": 0.61, "unenhanced_sommerfeld_coefficient_mJ_per_K2_per_mol_of_atoms": 1.45, "density_g_per_cm3": 6.55, "volume_Å3_per_atom": 15.05, "magnetic_order": "none", "dimensions_of_bonding": 3, "is_polar": false, "nearest_neighbours_Å": {"Cu–Zn": 2.5, "Sc–Cu": 2.68}, "neighbours": {"Sc": "8 Cu (2 at 2.68 and 6 at 2.75 Å) and 6 Zn at 3.13 Å", "Cu": "3 Zn at 2.50 Å, 4 Cu (1 at 2.64 and 3 at 2.77 Å) and 4 Sc (1 at 2.68 and 3 at 2.75 Å)", "Zn": "6 Cu at 2.50 Å and 6 Sc at 3.13 Å"}, "shortest_distances_of_other_pairs_Å": {"Zn–Zn": 4.0}, "lowest_mixture_of_other_formulas": [{"formula": "ScCuZn", "space_group": "P-62m", "share_of_atoms": 0.45, "formation_energy_eV_per_atom": -0.338, "structure_is_from": "OQMD"}, {"formula": "Sc2Cu7Zn3", "space_group": "Cm", "share_of_atoms": 0.4, "formation_energy_eV_per_atom": -0.251, "structure_is_from": "our own calculations"}, {"formula": "Sc2Cu7", "space_group": "C2/m", "share_of_atoms": 0.15, "formation_energy_eV_per_atom": -0.219, "structure_is_from": "our own calculations"}], "energy_above_that_mixture_meV_per_atom": 6}, "notes_on_the_results": {"notes": ["Another structure of this formula, one from the Materials Project in space group Fm-3m, lies 20 meV per atom above the crystal.", "No lower state came from starting with parallel or opposed spins."]}, "run_times": {"relaxation_and_ground_state": ["The learned potential PET-MAD, first guess at the structure, which DFT may not use (8 atoms): 10 s on 4 vCPUs (AMD EPYC).", "r²SCAN single point, 9 runs (8 atoms): from 7 s (405 k-points, light settings) to 14 s (405 k-points, spin-polarised, light settings) on 4 vCPUs (AMD EPYC), summing to 92 s.", "r²SCAN single point, 3 runs (16 atoms, spin-polarised, light settings): from 9 s (243 k-points) to 17 s (250 k-points) on 16 vCPUs (AMD EPYC), summing to 38 s.", "r²SCAN relaxation (8 atoms, 405 k-points, 5 steps): 19 s on 4 vCPUs (AMD EPYC).", "r²SCAN single point with band energies (8 atoms, 500 k-points, bands at 168 k-points): 24 s on 4 vCPUs (AMD EPYC).", "Together these used 20 vCPU-minutes."]}}